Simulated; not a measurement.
{"material": "P6₃mc AlN(10-10) on Fm-3m TiN(100)", "what": "A dielectric film's permittivity, and the inverse capacitance of its ideal interface, calculated in r²SCAN+rVV10", "check_against_measurements": "The interface capacitance from this method failed its check against measurements, so it is only an ideal, abrupt interface's and shouldn't be taken for a real device's. On six measured capacitors it did worse than guessing, being about 60 m²/F too low for two of amorphous Al₂O₃, for which sapphire stood in, and from 7 too low to 9 too high for the others. The permittivities were far better than guessing, but also missed the bars that were set beforehand: the static one through a few crystals with soft modes, and the electronic one narrowly.", "cell": {"method": "Both lattices are from r²SCAN+rVV10 in VASP, and the electrode is strained to fit the film. This is the pair's smallest fit, whose faces needn't be those that would grow. The learned potential PET-MAD, with D3's dispersion, relaxed 32 placings and chose the endings and how the two lie. r²SCAN+rVV10 in our DFT code then relaxed the stack to 0.01 eV/Å, within any symmetry that it nearly had, and with the electrode's last 3 Å held where that potential left it. The DFT runs have no spin. It wasn't searched for unstable modes, and nothing tests whether the two would react.", "film": {"bulk_lattice_lengths_A": [3.102, 3.102, 4.972], "atoms": 96, "thickness_between_outer_atoms_A": 19.7, "plane_at_the_interface_before_relaxing": "3 Al and 3 N"}, "electrode": {"bulk_lattice_lengths_A": [4.233, 4.233, 4.233], "atoms": 50, "thickness_between_outer_atoms_A": 8.8, "plane_at_the_interface_before_relaxing": "5 Ti and 5 N", "strain_in_the_plane": "+3.6% and −0.3%"}, "shortest_distance_across": "2.07 Å, from the electrode's N to the film's Al"}, "definitions": "The permittivity is along the film's normal. For a film of thickness t, 1/C per area is t/(ε ε₀) plus this one interface's inverse capacitance, and a capacitor's other interface adds its own. t counts from where the film would begin if all its atoms had the density of its middle, and each Å by which that plane is moved into the film adds 11.29/ε m²/F. A negative value only means that the film acts thinner than t. The added oxide thickness is the same quantity in Å of SiO₂. The electrode's imperfect screening is included. A small part of that, the Fermi level's rise within its bands, was worked out from its levels outside the program. Here t counts from 0.95 Å above the electrode's highest atom. Our DFT code's own output counts t from the input's dielectric_boundary, midway between the two sides, and lacks that small part, so it prints another value.", "with_relaxed_ions": {"method": "r²SCAN+rVV10, on 8×2 k-points with 0.15 eV of Gaussian smearing. A charged sheet over the film draws in 3×10¹² electrons per cm², and the values come from a straight line through the potential's change in the film. The ions relax in its field, at 0 K, with the film free along its normal and in shear but clamped in its plane. Constant forces cancel those that the first relaxation left.", "program": "Our DFT code (PAW, 500 eV)", "known_error": "The permittivity was a median of 4% from measurements at room temperature, on 39 crystals, but four of the five measured above 30 came out 18 to 110% too high. The inverse capacitance failed its check, and in trials on about 40 stacks a thicker film, a tighter relaxation or an electrode's finer k-mesh moved it by up to 0.8 m²/F, but for one that then fell into another structure.", "errors_from_the_lines_bend_and_any_leak_alone": {"permittivity": 0.07, "inverse_capacitance_m2_per_F": 0.1}, "static_permittivity": 7.89, "inverse_interface_capacitance_m2_per_F": -1.6, "added_oxide_thickness_A": -0.6}, "with_frozen_ions": {"method": "r²SCAN+rVV10, on 8×2 k-points with 0.15 eV of Gaussian smearing. A charged sheet over the film draws in 3×10¹² electrons per cm², and the values come from a straight line through the potential's change in the film. The ions are frozen.", "program": "Our DFT code (PAW, 500 eV)", "known_error": "The permittivity was 5% too high on average, against 36 measured crystals. This inverse capacitance wasn't compared with measurements. A k-mesh twice as fine moved it by up to 0.3 m²/F on ten electrodes. VASP repeated it within 0.5 on five of the six stacks that had a value in both codes.", "errors_from_the_lines_bend_and_any_leak_alone": {"permittivity": 0.02, "inverse_capacitance_m2_per_F": 0.1}, "electronic_permittivity": 4.2, "inverse_interface_capacitance_m2_per_F": -0.5, "added_oxide_thickness_A": -0.2}, "bulk_crystal": {"method": "The dielectric response of the film's bulk crystal in r²SCAN+rVV10, along the film's normal, at 0 K and in a fixed cell", "program": "our DFT code", "known_error": "Against measurements, the electronic value was 5% too high on average (41 crystals). The static one was a median of 5% off (43), but up to 60% too high where a mode is soft, and over three times too high in rutile.", "pressure_at_this_lattice_GPa": 0.3, "static_permittivity": 7.74, "electronic_permittivity": 4.19}, "structure": {"about": "As relaxed above. The first 96 atoms are the film's.", "cell_in_the_plane_A": [[3.102, 0.0], [0.0, 14.915]], "symbols": "Al N Al N Al N Al N Al N Al N Al N Al N Al N Al N Al N Al N Al N Al N Al N Al N Al N Al N Al N Al N Al N Al N Al N Al N Al N Al N Al N Al N Al N Al N Al N Al N Al N Al N Al N Al N Al N Al N Al N Al N Al N Al N Al N Al N Al N Al N Al N Al N Ti N Ti N Ti N Ti N Ti N Ti N Ti N Ti N Ti N Ti N Ti N Ti N Ti N Ti N Ti N Ti N Ti N Ti N Ti N Ti N Ti N Ti N Ti N Ti N Ti N", "positions_A": "1.29 4.76 36.12; 1.29 3.01 36.31; 2.84 2.43 35.55; 2.84 0.53 35.47; 2.84 4.87 33.64; 2.84 2.99 33.67; 1.29 2.41 32.79; 1.29 0.51 32.78; 1.29 4.88 30.98; 1.29 2.99 30.98; -0.27 2.40 30.09; -0.27 0.50 30.09; 2.84 4.88 28.29; 2.83 2.99 28.29; 1.28 2.40 27.39; 1.29 0.51 27.39; 1.28 4.88 25.60; 1.28 2.99 25.59; -0.27 2.40 24.69; -0.27 0.51 24.70; 2.83 4.88 22.90; 2.82 2.98 22.89; 1.27 2.41 21.98; 1.29 0.51 22.00; 1.29 4.88 20.18; 1.24 2.98 20.16; 2.78 2.42 19.24; -0.25 0.51 19.28; -0.22 5.02 17.40; 2.68 3.06 17.40; 1.08 2.28 16.62; 1.38 0.47 16.66; 1.29 9.73 36.12; 1.29 7.98 36.32; 2.84 7.40 35.55; 2.84 5.50 35.47; 2.84 9.85 33.64; 2.84 7.96 33.68; 1.29 7.38 32.80; 1.29 5.48 32.78; 1.29 9.86 30.99; 1.29 7.96 30.99; -0.27 7.37 30.10; -0.27 5.47 30.09; 2.84 9.86 28.31; 2.84 7.96 28.31; 1.28 7.37 27.41; 1.28 5.47 27.40; 1.29 9.86 25.63; 1.28 7.96 25.62; -0.27 7.37 24.73; -0.27 5.47 24.70; 2.84 9.85 22.96; 2.83 7.95 22.95; 1.28 7.36 22.06; 1.28 5.46 22.00; 1.29 9.84 20.30; 1.26 7.95 20.28; 2.81 7.35 19.40; -0.26 5.46 19.29; -0.24 9.84 17.66; 2.74 8.01 17.66; 1.15 7.56 16.75; 1.37 5.72 16.60; 1.29 14.71 36.12; 1.29 12.96 36.32; 2.84 12.37 35.55; 2.84 10.47 35.48; 2.84 14.82 33.64; 2.84 12.93 33.68; 1.29 12.36 32.80; 1.29 10.45 32.78; 1.29 14.83 30.98; 1.29 12.93 30.99; -0.26 12.35 30.10; -0.27 10.45 30.10; 2.84 14.83 28.29; 2.84 12.94 28.31; 1.29 12.35 27.41; 1.29 10.45 27.42; 1.29 14.84 25.60; 1.29 12.94 25.62; -0.26 12.35 24.73; -0.26 10.45 24.74; 2.84 14.84 22.90; 2.84 12.94 22.94; 1.29 12.35 22.06; 1.29 10.45 22.08; 1.30 -0.06 20.20; 1.29 12.96 20.26; -0.26 12.34 19.42; -0.25 10.46 19.43; -0.20 14.76 17.48; -0.27 12.86 17.58; 1.26 12.15 16.81; 1.33 10.30 16.76; 1.82 12.50 6.17; 0.27 11.01 6.00; 0.27 11.01 8.15; 1.82 12.50 8.13; 1.81 12.48 10.20; 0.26 11.00 10.24; 0.27 10.96 12.33; 1.81 12.51 12.26; 1.87 12.60 14.20; 0.18 11.10 14.40; 1.82 9.51 6.17; 0.27 8.02 6.00; 0.27 8.02 8.15; 1.82 9.52 8.13; 1.81 9.51 10.27; 0.27 8.03 10.31; 0.28 8.04 12.46; 1.81 9.51 12.43; 1.61 9.75 14.61; 0.59 7.98 14.80; 1.82 6.53 6.17; 0.27 5.04 6.00; 0.27 5.04 8.15; 1.82 6.53 8.13; 1.83 6.55 10.26; 0.28 5.05 10.21; 0.30 5.09 12.28; 1.84 6.54 12.38; 1.74 6.29 14.48; 0.26 4.96 14.31; 1.82 3.55 6.17; 0.27 2.06 6.00; 0.27 2.06 8.15; 1.82 3.55 8.13; 1.83 3.55 10.22; 0.28 2.06 10.25; 0.28 2.00 12.34; 1.84 3.54 12.28; 1.91 3.56 14.22; 0.38 2.13 14.62; 1.82 0.57 6.17; 0.27 13.99 6.00; 0.27 13.99 8.15; 1.82 0.57 8.13; 1.82 0.58 10.23; 0.27 13.99 10.22; 0.28 14.08 12.27; 1.82 0.58 12.34; 1.73 0.48 14.51; 0.24 14.00 14.39"}, "run_times": ["structure search with the learned potential PET-MAD and D3 (146 atoms): 338 s on 16 vCPUs (AMD EPYC).", "r²SCAN+rVV10 relaxation of the stack in our DFT code (146 atoms): 365 s on 32 vCPUs (AMD EPYC).", "r²SCAN+rVV10 gating of the stack with frozen ions in our DFT code (146 atoms): 542 s on 16 vCPUs (AMD EPYC).", "r²SCAN+rVV10 gating of the stack with relaxed ions in our DFT code (146 atoms): 950 s on 32 vCPUs (AMD EPYC).", "r²SCAN+rVV10 dielectric response of the bulk crystal in our DFT code (4 atoms): 18 s on 16 vCPUs (AMD EPYC)."]}